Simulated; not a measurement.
{"formula": "HgZn3Te4", "space_group": "Pmn2_1", "property": "Pockels effect", "method": {"name": "r²SCAN perturbation theory for χ⁽²⁾, the Raman tensors and the Born charges, and r²SCAN+rVV10 finite displacements for the vibrations at Γ, in a clamped cell at 0 K and at low optical frequency", "program": "The DFT code, with our own scripts for combining those by Veithen, Gonze and Ghosez's formula", "known_error": "In our tests on three crystals whose gaps in r²SCAN are under 1.5 eV, CdSe's r was 0.9 times the measured one, GaAs's 1.4 times, and CuCl's had the wrong sign."}, "notes": ["r is in Voigt's notation, with x, y and z along a, b and c. Symmetry gives the entries that aren't listed, and all change sign in the inverted crystal.", "Each largest value is over all polarisations of the light and directions of the field. The field's sense, which isn't given, is the one that makes r positive, and its parts' signs follow that.", "A field E changes the refractive index n by −n³rE/2.", "The tests that give the known error had no compound of Hg.", "The values leave out spin–orbit coupling.", "The remaining notes are on the crystal's structure and ground state.", "Without spin–orbit coupling, a narrow gap in r²SCAN+rVV10 of a compound of Sb, Te, Hg or Tl can be too wide as well as too narrow.", "With spin–orbit coupling a gap in r²SCAN+rVV10 is usually too narrow, so it needn't be nearer the real one than the gap without."], "structure": {"cell": {"a": 8.719, "b": 7.549, "c": 7.193}, "sites": [["Hg", "2a", 0, 0.1658, 0], ["Zn", "2a", 0, 0.8273, 0.4953], ["Zn", "4b", 0.2496, 0.335, 0.4935], ["Te", "2a", 0, 0.1617, 0.3906], ["Te", "2a", 0, 0.8155, 0.8617], ["Te", "4b", 0.2388, 0.6594, 0.3604]], "relaxed_in": "r²SCAN+rVV10", "starting_structure": "a calculated one from the Alexandria database"}, "values": {"largest_r_pm_per_V": 6.76, "largest_n3r_pm_per_V": 173, "largest_n3r_over_the_permittivity_along_the_field_pm_per_V": 14.0, "of_the_largest_r": {"light_polarised": "along c", "field": "along c", "electrons_part_pm_per_V": 5.49, "ions_part_pm_per_V": 1.27, "clamped_permittivity_along_the_field": 12.3, "vibrations_that_give_most": [{"frequency_cm-1": 46, "part_pm_per_V": 1.04, "kinetic_energy": "51% on Hg, 30% on Te and 19% on Zn"}]}, "r_pm_per_V": {"r33": -6.76, "r13": 3.36, "r23": 3.05, "r51": 3.0, "r42": 2.81}, "electrons_parts_pm_per_V": {"r33": -5.49, "r13": 2.3, "r23": 2.19, "r51": 2.27, "r42": 2.13}, "ions_parts_pm_per_V": {"r33": -1.27, "r13": 1.06, "r23": 0.86, "r51": 0.73, "r42": 0.68}, "refractive_indices_for_light_polarised": {"along a": 2.925, "along b": 2.902, "along c": 2.944}}, "ground_state": {"method": "r²SCAN+rVV10", "program": "dft", "energy_above_hull_meV_per_atom": 9, "magnetic_order": "none"}, "notes_on_the_results": {"notes": ["The electrons' response keeps r²SCAN's own gap, which is about 1.2 eV on its k-mesh, though a mesh can miss the band edges. The cell is clamped, as above its acoustic resonances, so the part that a piezoelectric strain adds is left out.", "The product n³r is largest for about the same light and field as r.", "The ratio of n³r to the clamped permittivity along the field is largest for about the same light and field as r."]}, "run_times": {"this_property": ["r²SCAN DFPT Raman tensors and χ⁽²⁾ with their ground state (16 atoms, 36 k-points, 448-point k-mesh for the density and further k-points of its own for the field's response): 2.2 h on 16 vCPUs (Intel Xeon).", "r²SCAN+rVV10 finite-difference Γ-point phonons with their ground state (16 atoms, 48 k-points): 4.8 min on 16 vCPUs (AMD EPYC).", "r²SCAN DFPT permittivity and Born charges with their ground state (16 atoms, 48 k-points, 180-point k-mesh for the density and further k-points of its own for the field's response): 12 s on one H100 GPU.", "Together these used 36 vCPU-hours and 12 s of an H100."]}}